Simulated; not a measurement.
{"formula": "PuOs3B2", "space_group": "P6/mmm", "property": "orbital make-up of the electronic states", "method": {"name": "r²SCAN, with Löwdin's projections of the states", "program": "our DFT code", "known_error": "In our tests on 61 crystals, our DFT code and VASP agreed within 0.05 eV on a centre and 1 point on a share nine times in ten, but another choice of orbitals often changes a share by 10 to 60% of itself, and typically moves a centre by 0.1 eV, or by 0.3 for an early metal's d and 0.7 for a metal's p."}, "notes": ["Our DFT code projects the states on free atoms' orbitals, made orthogonal by Löwdin's method, and our own script averages over energy, so counts and shares are approximate.", "A shell's centre is the mean energy of the middle 80% of its filled states, over all its element's atoms, and its marks are the means around their 10% and 90% points. Its count includes its share of the bonds, so a formally empty shell has one too.", "Energies are from the Fermi level, and states are counted down to −12 eV, or −17 for Pu 6d and B 2p. A shell may have gaps between its marks, so its centre is a mean and needn't be a level. Weight in a distant band can pull a mark far out, and the centre too.", "In reality the 5f states of Pu are much changed by spin–orbit coupling and by correlation, which are left out, so their figures are only a rough guide.", "Densities of states are of both spins, and are converged to about 5%, except beside narrow peaks and in dips. Those at the Fermi level are averaged over about 0.1 eV, so beside a steep edge they take in its tail.", "The rest of the states lies in shells that aren't named, such as most elements' outer s, or in no orbital, as between the atoms. Most metals' empty p shells aren't projected on, so their neighbours' counts and shares take in part of that weight.", "The d shell of Pu is wide enough to take in part of the neighbours' states, so its weight in the filled states and at the Fermi level can be too high.", "These states are calculated without spin–orbit coupling, which would split Os 5d.", "The remaining notes are on the crystal's structure and ground state.", "A partly filled 5f shell has several states in r²SCAN, and a calculation can end in one that is up to 0.1 eV per atom above the lowest, with another gap and another ranking of the magnetic orders. In our tests, r²SCAN's volumes for metals with moments on plutonium ran from 6% too small to 10% too large.", "The ground state's moments on plutonium are the spins alone, without the orbital moments that spin–orbit coupling brings. The real moments on plutonium, and their order, may be quite different, and in many such metals they vanish.", "DFT can miss strong correlation in the 5f bands of plutonium, so the real states at the Fermi level may be quite different.", "r²SCAN can give a metal moments that are too large, or that the real one lacks, and can choose the wrong order."], "values": {"filled_shells": {"Pu 6d": {"electrons_per_atom": 2.4, "centre_eV": -3.12, "lower_mark_eV": -7.9, "upper_mark_eV": -0.7}, "Pu 5f": {"electrons_per_atom": 5.3, "centre_eV": -0.91, "lower_mark_eV": -2.1, "upper_mark_eV": -0.3}, "Os 5d": {"electrons_per_atom": 6.8, "centre_eV": -3.07, "lower_mark_eV": -6.6, "upper_mark_eV": -0.7}, "B 2p": {"electrons_per_atom": 2.5, "centre_eV": -4.49, "lower_mark_eV": -7.3, "upper_mark_eV": -1.4}}, "states_at_the_fermi_level_per_eV_per_atom": 0.62, "mean_states_per_eV_per_atom_in_ranges_from_the_fermi_level": {"−1.5 to 0 eV": 1.31, "−0.3 to 0 eV": 0.91, "0 to 0.3 eV": 0.57, "0 to 1.5 eV": 0.57}, "shares_at_the_fermi_level_percent": {"Os 5d": 52, "Pu 5f": 33, "Pu 6d": 7, "B 2p": 5, "the rest": 3}, "states_at_the_fermi_level_per_eV_per_atom_of_its_element": {"Pu 6d": 0.27, "Pu 5f": 1.23, "Os 5d": 0.64, "B 2p": 0.087}}, "structure": {"cell": {"a": 5.569, "c": 2.967}, "sites": [["Pu", "1a", 0, 0, 0], ["Os", "3g", 0.5, 0, 0.5], ["B", "2c", "1/3", "2/3", 0]], "relaxed_in": "r²SCAN", "starting_structure": "a calculated one from the Materials Project"}, "ground_state": {"method": "r²SCAN", "program": "our DFT code", "energy_above_hull_meV_per_atom": 34, "magnetic_order": "antiferromagnetic"}, "notes_on_the_results": {"notes": ["Within 1.5 eV of the Fermi level the density of states, per eV and atom and averaged over about 0.1 eV, is highest (1.93) at −1.05 eV. It stays above half of that from −1.68 to −0.18 eV, which reaches beyond those 1.5 eV. Within 1.5 eV of the Fermi level it is lowest (0.26) at the upper end of that range."]}, "run_times": {"this_property": ["Our DFT code, r²SCAN single point with density of states (12 atoms, 8×8×8 k-mesh, 14×14×14 k-mesh for the density of states, spin-polarised): 98 s on 16 vCPUs (AMD EPYC)."]}}